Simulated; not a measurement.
{"formula": "Cs2KTl3Cl6", "space_group": "C2/m", "property": "spin–orbit splittings at the band edges", "method": {"name": "r²SCAN with spin–orbit coupling", "program": "dft", "known_error": "In our tests on 11 semiconductors with no atom heavier than tellurium, r²SCAN's split-off energies were typically 5% under the measured ones (in Carrier and Wei, arXiv:cond-mat/0403409), while its gaps are usually too narrow, and its spin splittings have had only one test against measurement (Sakano et al., arXiv:1205.3005)."}, "notes": ["The bands, and so the gap, were made self-consistent with spin–orbit coupling, with no atom moved.", "The crystal has an inversion, which with time reversal keeps every level twofold, so no band's spins are split.", "Coordinates of k are in the reciprocal axes of the conventional cell.", "The remaining notes are on the crystal's structure and ground state.", "Without spin–orbit coupling, the gap in r²SCAN+rVV10 of a halide of Tl or Pb is typically about 10% too narrow.", "With spin–orbit coupling a gap in r²SCAN+rVV10 is usually too narrow, so it needn't be nearer the real one than the gap without."], "caution": "The crystal's structure or ground state is in some doubt; see the notes after the results.", "values": {"r²SCAN_gap_without_the_coupling_eV": 3.95, "r²SCAN_gap_with_the_coupling_eV": 3.7, "valence_top_at": "zone-boundary point k = (0.5, 0.5, 0.5)", "conduction_bottom_at": "zone-boundary point k = (1, 0, 0.5)", "valence_spin_splitting_meV": 0, "valence_spin_splitting_coefficient_α_eV_Å": 0, "conduction_spin_splitting_meV": 0, "conduction_spin_splitting_coefficient_α_eV_Å": 0}, "structure": {"cell": {"a": 19.027, "b": 4.866, "c": 8.697, "beta": 89.77}, "sites": [["Cs", "4i", 0.3167, 0, 0.7532], ["K", "2a", 0, 0, 0], ["Tl", "2c", 0, 0, 0.5], ["Tl", "4i", 0.3429, 0, 0.2525], ["Cl", "4i", 0.1595, 0, -0.0213], ["Cl", "4i", 0.1632, 0, 0.515], ["Cl", "4i", 0.4981, 0, 0.2438]], "relaxed_in": "r²SCAN+rVV10", "starting_structure": "a calculated one from the Alexandria database"}, "ground_state": {"method": "r²SCAN+rVV10", "program": "dft", "energy_above_hull_meV_per_atom": 38, "magnetic_order": "none"}, "notes_on_the_results": {"notes": ["Without the coupling, the valence edge at the zone-boundary point k = (0.5, 0.5, 0.5) has three levels within 291 meV. With it, the second pair of levels there lies 30 meV lower than the first, and the third 296 meV lower. The closest fit to one threefold level has a split-off energy of 16 meV. That doesn't count as a value, since unrelated levels can fit so small an energy by chance.", "Without the coupling, the conduction edge isn't a threefold level that lies clear of the other bands, so it gets no split-off energy.", "The remaining notes are on the crystal's structure and ground state.", "The crystal's relaxation moved far from the starting structure."]}, "run_times": {"this_property": ["r²SCAN single point (12 atoms, 24 k-points): 15 s on 4 vCPUs (Intel Xeon).", "r²SCAN single point (12 atoms, 120 k-points): 6 s on 16 vCPUs (AMD EPYC).", "r²SCAN single point with band energies (12 atoms, 24 k-points, bands at 80 k-points): 13 s on 16 vCPUs (Intel Xeon).", "r²SCAN single point with band energies (12 atoms, 24 k-points, bands at 27 k-points): 27 s on 4 vCPUs (Intel Xeon).", "r²SCAN+SOC single point with band energies (12 atoms, 24 k-points, with a search for the band edges over many further k-points): 16 s on 16 vCPUs (Intel Xeon).", "Together these used 12 vCPU-minutes."]}}